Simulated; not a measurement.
{"formula": "CaPtF6", "space_group": "P-31c", "property": "surface energy and band edges", "of": {"face": "(1 0 -1 2)", "termination": "2 F, with 2 F at 1.01 Å beneath it as cut"}, "method": {"name": "r²SCAN on a slab, with HSE06 for the band edges that are marked so", "program": "dft", "known_error": "In our tests on ten faces, ionisation energies were on average 0.4 eV off in HSE06 and 0.8 in r²SCAN, and up to 1.1 and 1.7 too low (MgO), and seven faces' affinities 0.3 and 0.4 eV off on average, and up to 0.9 and 1.2; the surface energy is untested."}, "notes": ["The band edges are the crystal's own, and leave out the face's states in the gap.", "The cut isn't flat, but goes round some atoms.", "The cut breaks 8.6 Ca–F (2.27 Å) bonds per nm², for the two new faces together.", "The slab is bare and stoichiometric. A learned potential (PET-OMat) chose its cut and starting positions, from which r²SCAN relaxed it, with its middle held. A reconstruction may have been missed.", "The remaining notes are on the crystal's structure and ground state.", "In our tests on compounds of Rh, Ir, Pd, Pt or Au with oxygen or a halogen, the gap in r²SCAN was typically 30 to 50% narrower than HSE06's, which may itself be too wide.", "With spin–orbit coupling a gap in r²SCAN is usually too narrow, so it needn't be nearer the real one than the gap without."], "structure": {"cell": {"a": 5.175, "c": 9.996}, "sites": [["Ca", "2c", "1/3", "2/3", 0.25], ["Pt", "2b", 0, 0, 0], ["F", "12i", -0.0024, 0.3013, 0.1148]], "relaxed_in": "r²SCAN", "starting_structure": "a calculated one from the Alexandria database", "slab": {"atoms": 96, "thickness_A": 20.0, "surface_cell": {"a": 5.17, "b": 13.43, "gamma": 90.0}}}, "values": {"surface_energy_J_per_m2": 0.53, "ionisation_energy_eV": 8.64, "electron_affinity_eV": 5.48, "ionisation_energy_hse06_eV": 9.86, "electron_affinity_hse06_eV": 4.99, "gap_at_face_eV": 2.31, "filled_surface_states_above_valence_top_eV": 0.49, "empty_surface_states_below_conduction_bottom_eV": 0.36, "tensile_surface_stress_averaged_over_directions_N_per_m": 1.1, "outer_atoms_move_out_from_slab_middle_A": {"F": {"least": -0.18, "greatest": 0.1}}}, "ground_state": {"method": "r²SCAN", "program": "dft", "energy_above_hull_meV_per_atom": 0, "magnetic_order": "none"}, "notes_on_the_results": {"notes": ["The values leave out spin–orbit coupling, which takes the crystal's gap from 3.16 to 2.99 eV, and can move both band edges."]}, "run_times": {"this_property": ["The learned potential PET-OMat, first guess at the structure, which DFT may not use (16 atoms): 9 s on 4 vCPUs (AMD EPYC).", "The learned potential PET-OMat, screening and relaxations of candidate slabs, 3 runs (at most 128 atoms): from 3.6 min (1 face) to 14 min (14 faces) on 16 vCPUs, summing to 22 min.", "r²SCAN relaxation in a fixed cell, 5 runs (cell with vacuum): from 52 s (64 atoms, 4 k-points, 5 steps) to 2.3 min (96 atoms, 8 k-points, 7 steps) on 16 vCPUs (Intel Xeon), summing to 8.0 min.", "r²SCAN single point, 8 runs: from 12 s (32 atoms, 36 k-points) to 73 s (96 atoms, 6 k-points, cell with vacuum) on 16 vCPUs (Intel Xeon), summing to 6.1 min.", "r²SCAN single point, 2 runs (16 atoms): 9 s (64 k-points) and 16 s (90 k-points) on 4 vCPUs (Intel Xeon).", "r²SCAN single point with band energies, 2 runs (96 atoms, cell with vacuum): 3.2 min (9 k-points, bands at 14 k-points) and 3.6 min (8 k-points, bands at 22 k-points) on 16 vCPUs (Intel Xeon).", "r²SCAN single point with band energies, 2 runs (16 atoms, bands at 1 k-point): 6 s (32 k-points) and 13 s (48 k-points) on 4 vCPUs (Intel Xeon).", "HSE06 single point (16 atoms, 32 k-points): 14 s on 16 vCPUs (AMD EPYC).", "HSE06 single point, 2 runs (64 atoms, cell with vacuum): 2.3 min (3 k-points) and 4.1 min (4 k-points) on 16 vCPUs (Intel Xeon).", "Together these used 13 vCPU-hours.", "These runs were for 3 cuts of its faces together."]}}